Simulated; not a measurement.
{"formula": "Ca2CoIr2", "space_group": "Immm", "property": "plasma frequency and Fermi velocity", "method": {"name": "r²SCAN", "program": "The DFT code and BoltzTraP2 26.3.1", "known_error": "In our tests on 28 metals, its plasma frequencies missed the measured ones by 13% in the median and were mostly too high, most of all in the magnets Fe and FeSn, at 1.7 and 2.6 times the measured."}, "notes": ["BoltzTraP2 interpolated the bands from 2186 irreducible k-points. The sums over the Fermi surface are at 300 K, without spin–orbit coupling. The plasma frequency is Drude's, unscreened. All electrons are taken to have one mean free path λ, which isn't calculated. Correlations that make electrons heavier are left out.", "These are the figures of the magnetic order that is given, and can change much with that order.", "The remaining notes are on the crystal's structure and ground state.", "r²SCAN puts the magnetic metals Cr, Fe and Co too low in energy beside many of their compounds, so one that has been made can seem unstable, most of all where that element is among its competing phases.", "r²SCAN can give a metal moments that are too large, or that the real one lacks, and can choose the wrong order."], "values": {"plasma_frequency_eV": 4.11, "rms_fermi_velocity_1e5_m_per_s": 5.53, "resistivity_times_mean_free_path_1e-16_ohm_m2": 18.3, "lowest_plasma_frequency_eV": 1.65, "highest_plasma_frequency_eV": 5.99, "resistivity_times_mean_free_path_along_best_axis_1e-16_ohm_m2": 9.34, "resistivity_times_mean_free_path_along_worst_axis_1e-16_ohm_m2": 95.5}, "structure": {"cell": {"a": 4.249, "b": 5.148, "c": 9.133}, "sites": [["Ca", "4i", 0, 0, 0.303], ["Co", "2b", 0, 0.5, 0.5], ["Ir", "4g", 0, 0.26, 0]], "relaxed_in": "r²SCAN", "starting_structure": "a calculated one from the Alexandria database"}, "ground_state": {"method": "r²SCAN", "program": "dft", "energy_above_hull_meV_per_atom": 5, "magnetic_order": "antiferromagnetic"}, "notes_on_the_results": {"notes": ["The plasma frequency is 5.99 eV along b, 3.45 along a and 1.65 along c, with a root mean square of 4.11. On their own k-mesh, these sums have 0.42 states per eV and atom at the Fermi level.", "The resistivity times λ is 9.34 × 10⁻¹⁶ Ω m² along b, 21.7 along a and 95.5 along c, with a harmonic mean of 18.3."]}, "run_times": {"this_property": ["r²SCAN single point with band energies, 11 runs (10 atoms, 432 k-points, spin-polarised): from 39 s (bands at 320 k-points) to 54 s (bands at 547 k-points) on 16 vCPUs (AMD EPYC), summing to 8.3 min.", "BoltzTraP2, band interpolation and Boltzmann transport, 4 runs (10 atoms, 12 bands): from 6 s (116 irreducible k-points) to 24 s (2,186 irreducible k-points) on 4 vCPUs (AMD EPYC), summing to 44 s.", "Together these used 2.3 vCPU-hours."]}}